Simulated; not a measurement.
{"formula": "PbSn3Te4", "space_group": "Pm-3m", "property": "surface energy and work function", "of": {"face": "(2 1 0)", "terminations": ["half a plane of Sn2Te2, with PbSnTe2 at 1.42 Å beneath it as cut", "half a plane of Sn2Te2, with PbSnTe2 at 1.43 Å beneath it as cut"]}, "method": {"name": "r²SCAN+rVV10 on a slab", "program": "dft", "known_error": "In our r²SCAN tests, work functions were 0.2 eV too low on average and up to 0.7 (37 faces of 16 crystals), and five elements' mean surface energies within 21% of measurement; compounds' are untested."}, "notes": ["The surface stress is rough: in our test on one face of a metal, it went from 0.8 to 1.9 N/m with the mesh and the thickness.", "The cut leaves half of one plane on each side, and a face that ends in a whole plane can have very different values.", "The cut breaks 9.9 Sn–Te (3.19 Å) and 3.3 Pb–Te (3.19 Å) bonds per nm², for the two new faces together.", "The slab's two sides differ, so its energy and stress are their means, and any pair of numbers is in the order of the terminations.", "The slab is bare and stoichiometric. A learned potential (PET-OMat) chose its cut and starting positions, from which r²SCAN+rVV10 relaxed it, with its middle held. A reconstruction may have been missed, and no other thickness was tried.", "The values leave out spin–orbit coupling.", "The remaining notes are on the crystal's structure and ground state.", "Without spin–orbit coupling, the gap in r²SCAN+rVV10 of a compound of Pb, Bi or Po can be far wider than the real one, as it is in PbTe and Bi₂Te₃."], "caution": "Some of these results are doubtful; see the notes after them.", "values": {"mean_surface_energy_J_per_m2": 0.4, "work_function_eV": null, "mean_tensile_surface_stress_averaged_over_directions_N_per_m": 0.0, "outer_atoms_move_out_from_slab_middle_A": [{"Sn": -0.18, "Te": -0.04}, {"Sn": -0.19, "Te": 0.05}]}, "structure": {"cell": {"a": 6.375}, "sites": [["Pb", "1a", 0, 0, 0], ["Sn", "3c", 0, 0.5, 0.5], ["Te", "1b", 0.5, 0.5, 0.5], ["Te", "3d", 0.5, 0, 0]], "relaxed_in": "r²SCAN+rVV10", "starting_structure": "an ordered model of a disordered alloy, made by putting other elements into a structure from the Materials Project or the Crystallography Open Database and relaxing it with the learned potential PET-OMat", "slab": {"atoms": 32, "thickness_A": 11.4, "surface_cell": {"a": 6.37, "b": 14.25, "gamma": 90.0}}}, "ground_state": {"method": "r²SCAN+rVV10", "program": "dft", "energy_above_hull_meV_per_atom": 5, "magnetic_order": "none"}, "notes_on_the_results": {"notes": ["The crystal has next to no gap, but the slab has one of 0.78 eV, and its Fermi level is taken at the middle of that. So its levels are unreliable, and aren't given as values.", "The atoms of so soft a crystal can stay where the learned potential left them, with forces under the limit, so the outer atoms' moves are unsure.", "Another cut of this face gives 0.39 J/m², as the mean of its two sides."]}, "run_times": {"this_property": ["The learned potential PET-OMat, first guess at the structure, which DFT may not use (8 atoms): 8 s on 4 vCPUs (Intel Xeon).", "The learned potential PET-OMat, screening and relaxations of candidate slabs, 3 runs (at most 128 atoms): from 36 s (1 face) to 95 s (7 faces) on 16 vCPUs, summing to 2.9 min.", "r²SCAN+rVV10 relaxation in a fixed cell, 4 runs (cell with vacuum): from 17 s (16 atoms, 36 k-points, 4 steps) to 67 s (32 atoms, 18 k-points, 5 steps) on 16 vCPUs, summing to 3.6 min.", "r²SCAN+rVV10 single point, 4 runs (cell with vacuum): from 14 s (16 atoms, 81 k-points) to 79 s (32 atoms, 36 k-points) on 16 vCPUs (AMD EPYC), summing to 4.0 min.", "r²SCAN+rVV10 single point, 3 runs (8 atoms): from 22 s (891 k-points) to 49 s (810 k-points) on 4 vCPUs (AMD EPYC), summing to 1.8 min.", "r²SCAN+rVV10 single point with band energies, 4 runs (cell with vacuum): from 25 s (16 atoms, 81 k-points, bands at 10 k-points) to 2.0 min (32 atoms, 36 k-points, bands at 14 k-points) on 16 vCPUs, summing to 5.5 min.", "Together these used 4.4 vCPU-hours.", "These runs were for 4 cuts of its faces together."]}}